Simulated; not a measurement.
{"material": "amorphous SiO₂/largely crystalline HfO₂ with an oxide layer of 50% Tb and 50% W", "family": "dipole layers between amorphous silica and largely crystalline hafnia", "design": {"dopant": "W", "codopant": "Tb", "share": 50}, "added_cations_1e14_per_cm2": {"Tb": 3.63, "W": 3.63}, "method": "Learned potentials made this structure. NEP89 quenched the two films, and PET-MAD relaxed them, and then, with every mass set to 25 u, melted the middle of the stack at 5000 K, held it at 3200 K for 4.5 ps, cooled it to 1400 K in 9 ps and then to 100 K, and relaxed it. r²SCAN in our DFT code at 500 eV (PAW, Γ point, dipole correction) then relaxed it for up to 12 steps, towards 0.12 eV/Å. Atoms tagged 0 stayed where the potentials put them, and those tagged 2 moved as one body. The undoped stacks' and crystalline oxides' values were calculated beforehand in our DFT code, with the same PAW files. A threshold shift is the vacuum step of a blank, which is the same stack with a layer of HfO₂, less this stack's. The learned potential is poor for open 4f shells, so it melted Y in place of Tb, and only the DFT relaxation tells the two apart. There Tb is trivalent, with its 4f electrons held in the core, so their levels are left out of the gap.", "check_against_measurements": "This method missed its check: for six elements, differences between mean shifts were 0.32 V off, where 0.25 was allowed and predicting no change gives 0.44. That supports a large change's direction, and not its size. The other quantities are unchecked. No measured shift was compared for Tb. No measured shift was compared for W.", "limits": "There is no silicon channel, gate metal or fixed charge, and the layer was put at the interface by hand. The potentials have no explicit long-range electrostatics. PET-MAD's energies favour large dipoles more than r²SCAN's do, so it probably exaggerates differences between layers. The slab's free faces can set its gap. The melt's height is fixed by an assumed volume for each oxide, which the added thickness mostly repeats.", "note": "This is one small glass. Its step scatters from glass to glass by 0.6 to 1.2 V, depending on the layer, so only the mean of many is a prediction. A state's shares are as our DFT code divides it among the atoms, and another division would give other shares.", "caution": "Some of these results are doubtful; see the notes after them.", "zero_of_the_shifts": "The blank only adds HfO₂ to HfO₂, which should shift nothing, yet its vacuum step lies 0.26 ± 0.05 V from that of the stack with no layer, for an unknown cause. So the zero of these shifts is unsure by about that much, and those from the blank were mostly more negative than the measured ones. This layer's mean shift is negative from the blank and positive from the stack with no layer, so the calculation doesn't show which way it moves a threshold.", "threshold_shift_of_all_cells_V": {"mean": -0.208, "standard_error": 0.063, "cells": 125, "mean_from_the_stack_with_no_layer": 0.048}, "r2SCAN": {"vacuum_step_hafnia_less_silica_eV": -1.191, "slab_gap_eV": 3.451, "highest_filled_state_shares": {"O": 0.96, "Si": 0.02, "Hf": 0.01, "Tb": 0.01, "W": 0.0}, "lowest_empty_state_shares": {"O": 0.4, "Si": 0.0, "Hf": 0.01, "Tb": 0.03, "W": 0.56}, "threshold_shift_V": -0.197, "largest_force_left_eV_per_angstrom": 0.111, "dopants": {"Tb": {"effective_coordination_number": 4.83, "oxygen_bond_angstrom": 2.246, "share_of_its_oxygens_on_Si": 0.44, "share_of_its_oxygens_on_Hf": 0.19}, "W": {"effective_coordination_number": 4.26, "oxygen_bond_angstrom": 1.818, "share_of_its_oxygens_on_Si": 0.06, "share_of_its_oxygens_on_Hf": 0.35}}, "Si_O_Si_bridges": 44, "oxygens_on_one_Si": 8, "O_O_bonds": 0}, "structure_from_the_learned_potentials": {"cell_angstrom": [10.5, 10.5, 30.0], "elements": "O O O Si O O Si Si O O O O O O Si O O Si Si O O O Si O O Si Si Si Si O O O Si Si O O O O O O O O O Si O Si O O O O O O Si Si Si O Si O Si O Si O O Si O Si Si O O O O O O O Hf O O O Hf O O O Hf O O O O Hf Hf Hf O Hf Hf Hf O Hf Hf O Hf O Hf Hf O O O Hf Hf O O O O O Hf O O O Hf O O O Hf Hf O Hf O Hf Hf O O O O O O O O O Hf O O O O O O O O O O Tb W O O W W O Tb O O O O O O Tb W Tb O O O O O O", "tags": "00101011101100111000011000001111010101111000110011001100011111110000110021212221121112122211212111211121221221111212221222212111111222112222121211111111111111111111111111", "positions_angstrom": [[1.993, 1.491, 8.87], [4.124, 2.274, 7.473], [1.361, 10.31, 11.372], [9.264, 4.665, 5.949], [10.402, 8.34, 12.361], [5.684, 2.677, 5.442], [4.832, 9.013, 9.199], [6.027, 6.163, 9.622], [7.802, 1.234, 10.002], [8.797, 4.752, 7.503], [1.236, 7.865, 14.577], [0.954, 5.838, 9.847], [2.145, 7.383, 7.933], [10.11, 0.345, 8.625], [7.08, 1.959, 11.283], [9.085, 9.634, 10.574], [3.492, 3.387, 9.825], [0.971, 0.713, 7.862], [4.201, 2.12, 5.867], [4.209, 0.537, 5.505], [8.827, 8.846, 5.958], [6.618, 4.881, 8.757], [8.607, 0.082, 9.228], [0.707, 1.694, 6.58], [6.186, 9.282, 5.938], [2.077, 8.446, 6.7], [9.853, 7.606, 6.268], [4.667, 9.713, 6.326], [4.561, 3.895, 10.977], [6.024, 3.327, 15.35], [8.237, 2.841, 12.082], [5.91, 2.947, 10.785], [0.854, 7.152, 8.898], [9.234, 3.792, 11.257], [7.365, 2.613, 7.572], [7.236, 6.815, 10.411], [4.688, 10.034, 7.914], [5.264, 7.459, 8.865], [0.386, 3.661, 11.379], [0.763, 8.37, 9.91], [3.425, 6.054, 15.698], [10.065, 7.369, 7.894], [2.804, 2.816, 5.294], [7.881, 3.848, 8.49], [3.373, 9.065, 9.947], [5.649, 9.989, 11.862], [1.689, 9.894, 7.305], [1.978, 3.761, 7.571], [2.575, 8.243, 12.31], [9.365, 5.444, 11.524], [3.549, 8.567, 6.025], [7.71, 10.076, 7.962], [4.796, 6.526, 16.513], [0.522, 5.299, 11.314], [2.926, 2.761, 8.44], [8.186, 3.61, 5.276], [1.425, 3.113, 6.186], [5.85, 9.741, 10.239], [1.302, 7.592, 13.016], [6.184, 8.702, 12.595], [2.859, 9.559, 11.395], [4.065, 3.854, 12.516], [6.507, 0.823, 12.261], [0.13, 9.301, 11.014], [9.304, 6.249, 5.532], [7.235, 2.443, 5.95], [7.643, 9.903, 6.351], [7.726, 0.898, 5.659], [8.826, 3.54, 9.727], [1.25, 6.026, 12.56], [0.268, 4.088, 5.615], [0.856, 7.983, 5.717], [8.257, 4.76, 24.672], [9.336, 8.436, 20.875], [1.713, 3.007, 24.296], [9.382, 3.046, 19.136], [8.255, 1.26, 24.668], [0.241, 10.008, 22.911], [9.628, 8.257, 23.197], [4.107, 1.227, 21.046], [6.807, 8.26, 20.913], [0.239, 3.009, 22.909], [5.231, 8.154, 19.332], [8.9, 10.44, 18.739], [9.358, 4.744, 21.06], [2.964, 10.015, 22.713], [4.065, 8.271, 21.042], [1.713, 10.008, 24.298], [1.714, 6.506, 24.292], [6.964, 6.507, 24.3], [3.945, 10.058, 19.095], [2.782, 2.998, 20.583], [4.38, 8.26, 23.194], [2.612, 10.008, 20.624], [3.008, 8.26, 24.664], [7.894, 9.983, 20.634], [7.921, 6.525, 20.575], [6.263, 1.013, 17.263], [6.96, 3.007, 24.297], [0.999, 10.024, 19.313], [8.009, 3.042, 20.585], [0.122, 4.721, 19.355], [0.565, 1.259, 24.724], [9.37, 6.463, 19.15], [3.008, 4.757, 24.662], [9.627, 1.258, 23.197], [0.186, 1.373, 19.341], [5.816, 8.261, 24.724], [5.489, 3.007, 22.906], [1.574, 8.137, 20.78], [9.338, 1.211, 21.023], [9.608, 6.886, 15.809], [5.222, 1.136, 19.243], [2.966, 6.509, 22.708], [4.007, 6.391, 19.236], [5.492, 6.509, 22.91], [4.375, 1.257, 23.197], [0.566, 4.76, 24.722], [4.249, 2.941, 19.106], [8.215, 10.008, 22.713], [6.963, 10.008, 24.296], [9.625, 4.758, 23.197], [8.258, 8.258, 24.67], [5.322, 4.818, 19.336], [0.567, 8.255, 24.723], [2.671, 6.432, 20.651], [0.206, 8.116, 19.27], [6.794, 1.365, 20.514], [8.712, 0.287, 16.016], [1.415, 3.033, 19.016], [6.824, 4.693, 20.776], [8.214, 6.508, 22.714], [0.242, 6.507, 22.902], [5.815, 4.758, 24.721], [6.492, 9.815, 19.052], [1.539, 4.742, 20.831], [4.378, 4.758, 23.192], [5.814, 1.257, 24.723], [2.961, 3.003, 22.709], [3.006, 1.259, 24.672], [4.094, 4.691, 21.074], [8.211, 3.011, 22.712], [7.887, 5.992, 13.734], [5.494, 10.009, 22.904], [0.108, 2.787, 14.684], [0.494, 1.363, 17.154], [1.383, 6.411, 18.841], [10.085, 9.104, 15.506], [7.852, 6.896, 15.233], [0.518, 8.427, 17.284], [5.961, 6.776, 15.374], [0.773, 2.912, 16.253], [7.118, 3.72, 16.738], [7.541, 8.586, 16.876], [7.964, 7.62, 12.142], [2.521, 3.093, 15.827], [6.518, 6.546, 19.114], [8.253, 8.472, 14.365], [4.922, 5.442, 10.591], [4.056, 10.387, 12.088], [4.696, 7.883, 17.351], [1.323, 6.536, 16.523], [7.64, 10.304, 17.338], [4.101, 4.09, 14.65], [7.788, 5.368, 16.543], [5.216, 5.084, 17.229], [6.777, 3.38, 18.558], [8.577, 2.844, 16.491], [0.365, 4.554, 17.054], [1.594, 1.332, 20.86]]}, "structure_after_r2SCAN": {"cell_angstrom": [10.5, 10.5, 30.0], "elements": "O O O Si O O Si Si O O O O O O Si O O Si Si O O O Si O O Si Si Si Si O O O Si Si O O O O O O O O O Si O Si O O O O O O Si Si Si O Si O Si O Si O O Si O Si Si O O O O O O O Hf O O O Hf O O O Hf O O O O Hf Hf Hf O Hf Hf Hf O Hf Hf O Hf O Hf Hf O O O Hf Hf O O O O O Hf O O O Hf O O O Hf Hf O Hf O Hf Hf O O O O O O O O O Hf O O O O O O O O O O Tb W O O W W O Tb O O O O O O Tb W Tb O O O O O O", "tags": "00101011101100111000011000001111010101111000110011001100011111110000110021212221121112122211212111211121221221111212221222212111111222112222121211111111111111111111111111", "positions_angstrom": [[1.993, 1.491, 8.87], [4.124, 2.274, 7.473], [1.362, 10.307, 11.333], [9.264, 4.665, 5.949], [10.415, 8.362, 12.438], [5.684, 2.677, 5.442], [4.816, 8.995, 9.193], [6.005, 6.137, 9.584], [7.838, 1.229, 10.007], [8.797, 4.752, 7.503], [1.214, 7.621, 14.592], [0.944, 5.772, 9.749], [2.145, 7.383, 7.933], [10.11, 0.345, 8.625], [7.097, 1.945, 11.281], [9.096, 9.609, 10.57], [3.505, 3.394, 9.805], [0.971, 0.713, 7.862], [4.201, 2.12, 5.867], [4.209, 0.537, 5.505], [8.827, 8.846, 5.958], [6.587, 4.851, 8.72], [8.615, 0.067, 9.23], [0.707, 1.694, 6.58], [6.186, 9.282, 5.938], [2.077, 8.446, 6.7], [9.853, 7.606, 6.268], [4.667, 9.713, 6.326], [4.572, 3.857, 10.971], [5.867, 2.712, 15.192], [8.241, 2.841, 12.086], [5.925, 2.918, 10.769], [0.854, 7.152, 8.898], [9.232, 3.794, 11.26], [7.365, 2.613, 7.572], [7.253, 6.815, 10.28], [4.688, 10.034, 7.914], [5.215, 7.436, 8.848], [0.382, 3.647, 11.362], [0.74, 8.279, 10.002], [3.186, 5.551, 15.54], [10.065, 7.369, 7.894], [2.804, 2.816, 5.294], [7.881, 3.848, 8.49], [3.368, 9.042, 9.965], [5.651, 9.977, 11.831], [1.689, 9.894, 7.305], [1.978, 3.761, 7.571], [2.578, 8.299, 12.386], [9.389, 5.452, 11.495], [3.549, 8.567, 6.025], [7.71, 10.076, 7.962], [4.577, 6.014, 16.325], [0.539, 5.279, 11.233], [2.926, 2.761, 8.44], [8.186, 3.61, 5.276], [1.425, 3.113, 6.186], [5.845, 9.735, 10.209], [1.323, 7.544, 13.019], [6.152, 8.667, 12.539], [2.861, 9.568, 11.406], [4.035, 3.723, 12.48], [6.537, 0.787, 12.238], [0.127, 9.285, 11.055], [9.304, 6.249, 5.532], [7.235, 2.443, 5.95], [7.643, 9.903, 6.351], [7.726, 0.898, 5.659], [8.813, 3.549, 9.732], [1.306, 6.029, 12.429], [0.268, 4.088, 5.615], [0.856, 7.983, 5.717], [7.966, 4.115, 24.516], [9.041, 7.8, 20.73], [1.421, 2.362, 24.14], [9.129, 2.399, 18.986], [7.963, 0.616, 24.512], [-0.05, 9.363, 22.754], [9.336, 7.612, 23.041], [3.822, 0.588, 20.888], [6.525, 7.616, 20.771], [-0.052, 2.364, 22.753], [4.964, 7.516, 19.2], [8.612, 9.828, 18.597], [9.076, 4.098, 20.9], [2.673, 9.37, 22.557], [3.779, 7.616, 20.891], [1.422, 9.363, 24.142], [1.422, 5.862, 24.136], [6.673, 5.863, 24.144], [3.656, 9.403, 18.955], [2.519, 2.36, 20.408], [4.088, 7.615, 23.038], [2.328, 9.363, 20.481], [2.716, 7.615, 24.508], [7.608, 9.356, 20.493], [7.635, 5.875, 20.423], [5.952, 0.385, 17.152], [6.669, 2.362, 24.14], [0.723, 9.374, 19.186], [7.743, 2.413, 20.429], [-0.141, 4.085, 19.191], [0.273, 0.614, 24.568], [9.096, 5.81, 19.01], [2.716, 4.112, 24.506], [9.336, 0.613, 23.041], [-0.082, 0.724, 19.184], [5.525, 7.617, 24.568], [5.198, 2.362, 22.75], [1.294, 7.488, 20.666], [9.056, 0.564, 20.872], [9.458, 6.367, 15.481], [4.925, 0.474, 19.081], [2.675, 5.865, 22.552], [3.739, 5.753, 19.05], [5.201, 5.865, 22.754], [4.083, 0.612, 23.04], [0.275, 4.116, 24.566], [4.014, 2.307, 18.936], [7.924, 9.363, 22.557], [6.671, 9.363, 24.14], [9.334, 4.114, 23.041], [7.966, 7.613, 24.514], [5.059, 4.189, 19.14], [0.275, 7.61, 24.567], [2.408, 5.787, 20.484], [-0.078, 7.468, 19.173], [6.516, 0.753, 20.324], [8.367, -0.236, 15.919], [1.165, 2.381, 18.814], [6.529, 4.045, 20.612], [7.923, 5.863, 22.558], [-0.05, 5.862, 22.746], [5.524, 4.113, 24.565], [6.212, 9.177, 18.918], [1.267, 4.087, 20.663], [4.087, 4.113, 23.036], [5.522, 0.612, 24.567], [2.669, 2.359, 22.553], [2.715, 0.615, 24.516], [3.821, 4.057, 20.896], [7.92, 2.367, 22.556], [7.602, 5.745, 13.449], [5.202, 9.364, 22.748], [-0.035, 2.18, 14.571], [0.251, 0.683, 16.977], [1.114, 5.788, 18.703], [9.939, 8.702, 15.443], [7.647, 6.477, 15.044], [0.175, 7.804, 17.209], [5.741, 6.299, 15.197], [0.564, 2.296, 16.165], [6.96, 3.217, 16.532], [7.314, 7.956, 16.734], [7.937, 7.562, 12.073], [2.317, 2.505, 15.783], [6.254, 5.911, 18.951], [8.079, 8.12, 14.314], [4.954, 5.41, 10.61], [4.067, 10.414, 12.064], [4.458, 7.326, 17.217], [1.061, 5.986, 16.372], [7.335, 9.686, 17.212], [3.932, 3.584, 14.64], [7.599, 4.875, 16.27], [4.986, 4.528, 16.973], [6.578, 2.874, 18.33], [8.41, 2.32, 16.332], [0.133, 3.96, 16.913], [1.315, 0.708, 20.698]]}, "notes_on_the_results": {"known_limit": "Where our DFT code holds a lanthanide's 4f shell in the core, it uses pslibrary's PAW files with an added f projector. That projector was set by agreement with VASP, so a repeat in VASP isn't wholly independent. "}, "run_times": ["melt and quench of 2 cells with the learned potential PET-MAD, 64 runs (170 atoms): 2,822 to 5,839 s each on 4 vCPUs (AMD EPYC, Intel Xeon).", "r²SCAN relaxation in our DFT code, 128 runs (170 atoms): 163 to 1,241 s each on 16 vCPUs (AMD EPYC, Intel Xeon).", "HSE06 single point in our DFT code, 3 runs (170 atoms): 606 to 1,069 s each on 16 vCPUs (AMD EPYC, Intel Xeon)."]}